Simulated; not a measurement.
{"formula": "CaNiCu2Ga4", "space_group": "R-3m", "property": "optical response and colour of a metal", "method": {"name": "r²SCAN", "program": "dft", "known_error": "In our tests on 21 metals, its reflectance near 633 nm missed the measured one by 4 percentage points in the median, but by 19 to 28 in copper, TiN and AuAl₂, and in an earlier test by 38 in VN."}, "notes": ["The spectrum is that of independent particles, without local fields or spin–orbit coupling. The free electrons' damping isn't calculated, but taken as 0.1 eV. The transitions between bands are smeared by 0.1 eV, and their lifetimes, which would smooth peaks and dips, are left out.", "A reflectance is a flat surface's at normal incidence, and the colour is that of its mirror reflection in daylight. They and ε are means over polarisations. The film is free-standing and has that mean ε, and the sunlight is AM1.5G. The sphere is far smaller than the wavelength, and a value for a range is a mean over photon energy. The dip is the lowest clear local minimum from 390 to 750 nm, and its place is only rough.", "r²SCAN puts the filled d bands of Cu too high, so any transitions from them begin too low, in a true metal by some tenths of an eV.", "The lowest plasmon is taken as the first energy at which ε₁ rises through zero with an ε₂ under 2, or under 5 if that zero is sharp. The strongest peak of energy loss can lie far higher. Over 8 eV ε₁ often grazes zero, so the plasmon can be many eV wide, and another zero could have counted. Its energy hasn't been tested against measurement."], "values": {"unscreened_plasma_energy_of_free_electrons_eV": 5.73, "least_unscreened_plasma_energy_over_polarisations_eV": 1.53, "polarisation_of_plasmon_and_onset": "across c", "lowest_plasmon_eV": 13.73, "interband_onset_eV": null, "reflectance_percent": {"450 nm": 51, "550 nm": 48, "633 nm": 57, "650 nm": 60}, "permittivity_at_633_nm": {"ε1": -4.1, "ε2": 12}, "dip_in_reflectance": {"wavelength_nm": 510, "reflectance_percent": 47}, "interband_ε2": {"0.5 eV": 35, "0.75 eV": 26, "1 eV": 31, "1.25 eV": 24, "1.5 eV": 15, "2 eV": 11, "3 eV": 14, "5 eV": 7.8}, "plasmonic_quality_−ε1/ε2_at_633_nm": 0.35, "colour_CIELAB": {"L*": 76, "a*": 6, "b*": -1, "C*": 6}, "sunlight_absorbed_by_an_opaque_piece_percent": 37, "daylight_through_a_10_nm_film_percent": 35, "width_of_hyperbolic_range_eV": 0.58, "absorption_of_a_small_sphere_in_water_um2_per_um3": {"400 to 700 nm": 18, "700 to 1350 nm": 4.3}, "mean_interband_ε2_from_800_to_2500_nm": 26}, "structure": {"cell": {"a": 4.082, "c": 27.109}, "sites": [["Ca", "3a", 0, 0, 0], ["Ni", "3b", 0, 0, 0.5], ["Cu", "6c", 0, 0, 0.2298], ["Ga", "6c", 0, 0, 0.1327], ["Ga", "6c", 0, 0, 0.4065]], "relaxed_in": "r²SCAN", "starting_structure": "a calculated one from the Alexandria database"}, "ground_state": {"method": "r²SCAN", "program": "dft", "energy_above_hull_meV_per_atom": 89, "magnetic_order": "none"}, "notes_on_the_results": {"notes": ["The free electrons' plasma energy is 5.73 eV (6.9 across c and 1.5 along c). The plasmon is given for light polarised across c, where the crystal conducts best. With the transitions between bands, the lowest plasmon lies at 13.73 eV, where that polarisation's ε₁ rises through zero and ε₂, with the free electrons' part, is 0.50.", "Up to 8 eV, the mean ε₂ of the transitions between bands has a local peak of 15 at 2.8 eV. For light polarised across c, the ε₂ of the transitions between bands is already over 1 at 0.3 eV, the lowest energy that is looked at, so no onset is given. A clear window, in which it stays under 1 just above the plasmon, is looked for only where the plasmon lies under 5 eV.", "At 633 nm, by axis, ε is −7.4 + 9.5i across c and 2.6 + 16i along c. Depending on the polarisation, it reflects 62% across c and 48% along c, a contrast of 15 points by the unrounded values.", "The absorption of a small sphere of it in water has no strong, clear peak between 0.5 and 5 eV, but rises to 70 μm² per μm³ by 5 eV. The sphere's plasmon needs ε₁ near −3.5 and a small ε₂.", "From 0.34 eV to 0.92 eV the crystal is hyperbolic: ε₁ is negative for one polarisation and positive for another, and in both larger in size than ε₂. The loss matters least at 0.72 eV, where ε is −87 + 42i across c and 38 + 19i along c. Its lower end is set by the positive ε₁, and just beyond it ε is 20 + 21i along c. Its upper end is set by the positive ε₁, and just beyond it ε is 38 + 40i along c."]}, "run_times": {"this_property": ["r²SCAN single point with independent-particle optics (8 atoms, 578 k-points, 289-point k-mesh for the optics, 111 bands, k·p interpolation between the k-points): 63 s on 4 vCPUs (AMD EPYC)."]}}